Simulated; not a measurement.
{"formula": "La3Zn4In7", "space_group": "C2/m", "property": "orbital make-up of the electronic states", "method": {"name": "r²SCAN, with Löwdin's projections of the states", "program": "our DFT code", "known_error": "In our tests on 61 crystals, our DFT code and VASP agreed within 0.05 eV on a centre and 1 point on a share nine times in ten, but another choice of orbitals often changes a share by 10 to 60% of itself, and typically moves a centre by 0.1 eV, or by 0.3 for an early metal's d and 0.7 for a metal's p."}, "notes": ["Our DFT code projects the states on free atoms' orbitals, made orthogonal by Löwdin's method, and our own script averages over energy, so counts and shares are approximate.", "A shell's centre is the mean energy of the middle 80% of its filled states, over all its element's atoms, and its marks are the means around their 10% and 90% points. Its count includes its share of the bonds, so a formally empty shell has one too.", "In our tests against measurement (in arXiv:1505.05245 and arXiv:2007.11150), r²SCAN put the d states of Zn and Cd 1.6 to 3.2 eV too high.", "Energies are from the Fermi level, and states are counted down to −12 eV, or −17 for La 5d, Zn 3d, In 5s and In 5p. A shell may have gaps between its marks, so its centre is a mean and needn't be a level. Weight in a distant band can pull a mark far out, and the centre too.", "Densities of states are of both spins, and are converged to about 5%, except beside narrow peaks and in dips. Those at the Fermi level are averaged over about 0.1 eV, so beside a steep edge they take in its tail.", "The rest of the states lies in shells that aren't named, such as most elements' outer s, or in no orbital, as between the atoms. Most metals' empty p shells aren't projected on, so their neighbours' counts and shares take in part of that weight.", "The d shell of La is wide enough to take in part of the neighbours' states, so its weight in the filled states and at the Fermi level can be too high.", "The f shell of La is empty in the free atom, so its count is mixed in from other states, and its weight in the filled states and at the Fermi level depends much on the projection.", "These states are calculated without spin–orbit coupling, which would split In 5p."], "structure": {"cell": {"a": 17.277, "b": 4.597, "c": 10.566, "beta": 127.11}, "sites": [["La", "2a", 0, 0, 0], ["La", "4i", 0.3159, 0, 0.3292], ["Zn", "4i", 0.1392, 0, 0.4143], ["Zn", "4i", 0.3404, 0, 0.9525], ["In", "2c", 0, 0, 0.5], ["In", "4i", 0.1625, 0, 0.9016], ["In", "4i", 0.3338, 0, 0.697], ["In", "4i", 0.4896, 0, 0.2724]], "relaxed_in": "r²SCAN", "starting_structure": "a calculated one from the Alexandria database"}, "values": {"filled_shells": {"La 5d": {"electrons_per_atom": 2.4, "centre_eV": -2.08, "lower_mark_eV": -6.2, "upper_mark_eV": -0.3}, "La 4f": {"electrons_per_atom": 0.1, "centre_eV": -1.44, "lower_mark_eV": -4.3, "upper_mark_eV": -0.2}, "Zn 3d": {"electrons_per_atom": 9.9, "centre_eV": -7.61, "lower_mark_eV": -7.8, "upper_mark_eV": -7.4}, "In 5s": {"electrons_per_atom": 1.2, "centre_eV": -5.71, "lower_mark_eV": -8.5, "upper_mark_eV": -2.1}, "In 5p": {"electrons_per_atom": 2.4, "centre_eV": -2.78, "lower_mark_eV": -6.9, "upper_mark_eV": -0.7}}, "states_at_the_fermi_level_per_eV_per_atom": 0.4, "mean_states_per_eV_per_atom_in_ranges_from_the_fermi_level": {"−1.5 to 0 eV": 0.51, "−0.3 to 0 eV": 0.37, "0 to 0.3 eV": 0.41, "0 to 1.5 eV": 0.5}, "shares_at_the_fermi_level_percent": {"La 5d": 42, "In 5p": 32, "In 5s": 7, "La 4f": 5, "Zn 3d": 1, "the rest": 12}, "states_at_the_fermi_level_per_eV_per_atom_of_its_element": {"La 5d": 0.79, "La 4f": 0.1, "Zn 3d": 0.01, "In 5s": 0.06, "In 5p": 0.26}}, "ground_state": {"method": "r²SCAN", "program": "our DFT code", "energy_above_hull_meV_per_atom": 43, "magnetic_order": "none"}, "notes_on_the_results": {"notes": ["Within 1.5 eV of the Fermi level the density of states, per eV and atom and averaged over about 0.1 eV, is highest (1.28) at the upper end of that range. Within 1.5 eV of the Fermi level it is lowest (0.31) at +0.75 eV."]}, "run_times": {"this_property": ["Our DFT code, r²SCAN single point with density of states (14 atoms, 9×9×9 k-mesh, 16×16×16 k-mesh for the density of states): 4.0 min on 16 vCPUs (AMD EPYC)."]}}